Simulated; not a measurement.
{"formula": "Na[B(OH)3][B3O3F2(OH)2]", "space_group": "P-1", "property": "refractive index and optical absorption", "method": {"name": "r²SCAN by independent particles, moved to HSE06's gap, without excitons, local fields, phonons or spin–orbit coupling", "program": "dft", "known_error": "In our tests on 54 crystals with direct gaps over 1.2 eV, it missed the refractive index measured below the gap by 3% on average, while Abbe numbers were about a quarter too high, and absorption near the edge was often only half the measured."}, "notes": ["Local fields, which are strong in a molecule or a molecular ion, would lower the index most along its bonds, and can halve the birefringence.", "The onsets share the error of HSE06's gap. In our tests on 19 crystals other than halides to which it gave over 6 eV, HSE06 missed the measured gap, mostly an edge of absorption, by 0.65 eV on average, and was usually too narrow.", "The remaining notes are on the crystal's structure and ground state.", "The gap in r²SCAN is typically 20 to 30% too narrow, by our tests."], "structure": {"cell": {"a": 6.695, "b": 8.006, "c": 8.204, "alpha": 114.42, "beta": 92.39, "gamma": 91.92}, "sites": [["Na", "2i", 0.238, 0.3736, 0.4227], ["H", "2i", 0.2347, 0.9846, 0.1888], ["H", "2i", 0.2301, 0.3764, 0.0976], ["H", "2i", 0.2363, 0.3726, 0.7681], ["H", "2i", 0.2655, 0.6841, 0.9243], ["H", "2i", 0.2703, 0.8477, 0.3804], ["B", "2i", 0.2424, 0.0317, 0.9729], ["B", "2i", 0.2438, 0.1174, 0.7232], ["B", "2i", 0.2553, 0.629, 0.1382], ["B", "2i", 0.271, 0.7915, 0.6684], ["O", "2i", 0.2147, 0.0846, 0.1499], ["O", "2i", 0.2278, 0.1639, 0.9059], ["O", "2i", 0.2396, 0.253, 0.6645], ["O", "2i", 0.2408, 0.4958, 0.2006], ["O", "2i", 0.2534, 0.5789, 0.9569], ["O", "2i", 0.2608, 0.9385, 0.6092], ["O", "2i", 0.2716, 0.8124, 0.2505], ["O", "2i", 0.2846, 0.8574, 0.8624], ["F", "2i", 0.1001, 0.6674, 0.5982], ["F", "2i", 0.4347, 0.6837, 0.5961]], "relaxed_in": "r²SCAN", "starting_structure": "a calculated one from the Open Quantum Materials Database"}, "values": {"refractive_index_at_long_wavelengths": 1.44, "electronic_permittivity": 2.09, "refractive_index_at_589_nm": 1.45, "refractive_index_at_589_nm_by_polarisation": {"nearly perpendicular to the bc plane": 1.38, "at 3° from c": 1.48, "nearly perpendicular to the ac plane": 1.49}, "birefringence_at_long_wavelengths": 0.105, "birefringence_at_589_nm": 0.107, "abbe_number": 93, "onset_of_direct_absorption_at_1_per_μm_eV": 8.76, "onset_above_band_gap_eV": 0.62, "onset_of_direct_absorption_at_10_per_μm_eV": 9.9, "direct_absorption_at_589_nm_per_μm": 0, "efficiency_of_an_ideal_solar_cell_0.5_μm_thick_by_direct_absorption_percent": 0.0}, "ground_state": {"method": "r²SCAN", "program": "dft", "energy_above_hull_meV_per_atom": 0, "magnetic_order": "none"}, "notes_on_the_results": {"notes": ["Every transition is moved up by 1.23 eV, which makes the least direct gap 8.17 eV, as in HSE06. The band gap in HSE06 is 8.14 eV, and without phonons nothing is absorbed between the two.", "The transition across r²SCAN's least direct gap, at Γ, is weak: its Kane energy 2|p|²/m is 0.02 eV, as a mean over polarisations. That is summed over the 2 transitions within about 0.03 eV of the lowest. The first transition at that point whose mean Kane energy is 1 eV or more lies 0.81 eV higher.", "Direct absorption that is under 1 per μm, but can still matter in a thick piece, begins at the least direct gap of 8.17 eV.", "Some polarisation reaches 1 per μm at 8.68 eV, and at 8.97 eV all of them do, a spread of 0.29 eV. The first polarisation lies at 27° from c and the last at 41° from b, 82° apart.", "Up to 15 eV, the mean ε₂, smoothed by 0.1 eV, has peaks of 2.1 at 10.5 eV and 2.4 at 11.2 eV."]}, "run_times": {"this_property": ["HSE06 single point with band energies (40 atoms, 18 k-points, bands at 6 k-points): 23 s on 16 vCPUs (Intel Xeon).", "r²SCAN single point with independent-particle optics (40 atoms, 48 k-points, 197 bands, k·p interpolation between the k-points): 45 s on 16 vCPUs (Intel Xeon).", "r²SCAN single point with independent-particle optics (40 atoms, 48 k-points, 1 k-point for the optics, 76 empty bands): 33 s on 16 vCPUs (Intel Xeon).", "Together these used 27 vCPU-minutes."]}}